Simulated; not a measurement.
{"subject": "A step of wet etching: the Si–H bond of SiH₂(GeH₃)–H, attacked in water by HF₂⁻, with 3 further water molecules", "context": "The cluster is a free molecule that stands for one site of SiGe, with no lattice to hold it. The etchant is met in buffered and dilute HF. Clusters and etchants are crossed systematically, so this needn't be a workable etch, and one step's rate isn't a film's etch rate.", "cluster_smiles": "[GeH3][SiH2:1][H:2]", "etchant_smiles": "[F-:3].F", "numbered_atoms": "1 is the centre, 2 leaves it, and 3 or an atom like it attacks. Protons on N, O, S and halogens are free to move, so the names are of the starting forms.", "total_charge": -1, "method": {"search": "A learned potential (OrbMol-v2), with a correction for the solvent that we fitted to DFT, searched at random for the complexes, intermediates and saddles, with protons passing directly or by way of the other molecules. It kept only paths on which the named etchant breaks the named bond, though a water may bind the centre too, and which leave the cluster's other bonds whole. So an attack by another of the molecules, on another bond or on a capping group may be faster. Most of that search ran on a quicker network that we taught to copy the potential, which then refined the lowest. All structures are closed shells, so no path by way of radicals, or of the solid's own electrons and holes, was searched.", "structures_and_vibrations": "B3LYP-D4 in PySCF, in a C-PCM continuum of water with SMD's radii (but at least 2 Å for metals), then converged the lowest candidates, followed each saddle downhill to both its ends by relaxations in short steps, and gave the vibrations, by differences of its forces. Its basis is def2-SVP on H to F, and def2-TZVP on heavier atoms without the main groups' f functions, with diffuse functions on N, chalcogens and halogens. Every structure, vibration and energy here is from DFT or beyond. ", "energies": "Final energies are single points by PySCF, in the def2-TZVPD basis with density fitting, in SMD's continuum of water at 25 °C, with SMD18's radii for Br and I and at least 2 Å for each metal. Elements past Kr have def2's scalar-relativistic core potentials, and there is no other relativity, no spin–orbit coupling and no counterpoise correction. The second continuum is C-PCM, with 1.2 times the van der Waals radii (1.32 Å for H, and at least 2.4 Å for metals) and no surface tensions. The values in a vacuum are on the same structures. There most ions with two or more negative charges don't bind their last electrons, which only the basis holds in. CCSD(T) is a composite estimate of its basis limit in a vacuum, with ωB97M-V's solvation energy added: Hartree–Fock in quadruple zeta, MP2's correlation extrapolated from triple and quadruple zeta (both by PySCF), and Psi4's DLPNO-CCSD(T) less its local MP2 in triple zeta, with its normal cut-offs, but for a tight one on pairs and looser ones on triples. The bases are jun-cc-pV(n+d)Z for H, B to F and Al to Cl, cc-pwCVnZ for the d block, and aug-cc-pwCVnZ less its highest diffuse shell for the heavier p block, with core potentials from Cu on. The d block's outer cores and the heavier p block's d shells are correlated, and other cores are frozen. On 14 small reactions of ours, the local approximation was 0.014 eV (0.6% of their mean size) from canonical CCSD(T) on average, and at most 0.04 eV (3%), and bound every complex a little too weakly.", "charges_and_bond_orders": "Charges, Wiberg's bond orders (both in intrinsic atomic orbitals) and frontier levels are ωB97M-V's in SMD. Atoms are numbered by their lines in that point's own structure, and angles are in degrees.", "free_energies": "A free energy adds to each method's energy the zero-point and thermal terms of a rigid rotor and harmonic oscillator, with Grimme's free-rotor entropy for soft modes, at 1 mol/L. Each state is the lowest arrangement that was found for it, with no symmetry number or entropy of conformers, so values are for one bond. Changes of conformer and of hydrogen bonds, the moves of protons away from an intermediate's centre or within the reactants' and products' complexes, and a metal's uptake of water are all taken to be fast.", "barriers_and_rates": "The barrier is the largest rise in free energy along the path, from the separate reactants, their complex, or any intermediate that is reached before that rise's top. B3LYP-D4, with estimated thermal terms, judges which minima off the path are so reached. But where such a minimum seemed deep enough to raise the barrier, and its way in lay within about 30 kJ/mol of that top, ωB97M-V at 25 °C settles it for all methods. Every method's barrier is along the path that is lowest by ωB97M-V, which needn't be its own lowest. Rates are Eyring's, with no tunnelling or recrossing. The continuum is that of pure water at 25 °C at every temperature, which is a rough stand-in for a hot or concentrated bath, and its own entropy is counted in the energy. Bringing molecules together costs a gas's entropy here, so a barrier from the separate reactants probably grows too fast with temperature, by roughly 15 kJ/mol in 100 K, and these rates give no reliable activation energy."}, "known_errors": "These calculations missed their check against measurements, in every method. On 31 measured rates of molecules in water, ωB97M-V's barriers are 13 kJ/mol (17%) off on average, which is over a hundredfold in rate. It orders 49 of 53 clearly different pairs of molecules' rates rightly, but its differences are about as far off as the measured ones are large. Against 19 etch rates of Si, Ge and their compounds, each taken as one site's barrier, it's 27 kJ/mol (30%) off, and orders only 16 of 21 clear pairs rightly, so it doesn't predict selectivities. Its 22 activation energies are 30 kJ/mol (51%) too low on average. No molecule tested an oxidation, fluoride's attack on Si, or any bond of Si or Ge but Si–O, and nothing tested HfO₂, ZrO₂, a low-k film or any III–V compound but AlN. For Si–Si and Si–H bonds, ωB97M-V's barriers are 4 kJ/mol (5%) off on average against five etch rates of silicon, in baths with no oxidant. In our own tests, three new searches in place of the one, with an earlier and less thorough way of following them up, moved 102 barriers by 4 kJ/mol (6%) on average, 13 of them by over 10, and by at most 26. Converging and vibrating the structures again in a triple-zeta basis on every atom moved 21 smaller cases' barriers by 1.2 kJ/mol (1.4%) on average, and by at most 4. The forces leave out the grid's response. Adding it, on a finer grid, moved 34 structures' free energies by 0.3 kJ/mol on average (0.4% of a typical barrier), and by at most 3.", "separate_reactants": {"about": "The zero of every level is the cluster alone at 1 mol/L, and the etchant together with its waters at 1 mol/L, each in the continuum. The etchant's waters are arranged as in a further search, for forms with fewer hydrogen bonds, whose softer vibrations lower the free energy. ", "cluster": {"centre": "Si1", "centre's_charge": 0.43, "centre's_neighbours": [{"atoms": "Si1–H3", "group": "H, which leaves", "length_ang": 1.486, "bond_order": 0.96, "charge": -0.13}, {"atoms": "Si1–Ge2", "group": "GeH₃", "length_ang": 2.39, "bond_order": 1.01, "charge": 0.23, "angle_from_the_leaving_atom": 110}, {"atoms": "Si1–H4", "group": "H", "length_ang": 1.486, "bond_order": 0.96, "charge": -0.13, "angle_from_the_leaving_atom": 109}, {"atoms": "Si1–H5", "group": "H", "length_ang": 1.486, "bond_order": 0.96, "charge": -0.13, "angle_from_the_leaving_atom": 109}], "highest_filled_eV": -10.049, "lowest_empty_eV": 1.314}, "etchant_with_its_waters": {"molecules": "HF₂⁻ + 3 H₂O", "highest_filled_eV": -11.33, "imaginary_modes_counted_as_real_per_cm": ["52i"]}}, "mechanism": "associative: the centre takes a new group, and the bond breaks afterwards", "lowest_path_found": [{"point": "the reactants' complex", "molecules": "GeSiH₆ + HF₂⁻ + 3 H₂O", "free_energy_at_25_C_kJ_per_mol": {"ωB97M-V": 39.7, "PBE0-D3(BJ)": 36.0, "r²SCAN-D4": 35.9, "LC-ωPBE-D3(BJ)": 39.7, "CCSD(T)": 44.2, "ωB97M-V in C-PCM": 44.0}, "energy_without_thermal_terms_by_ωB97M-V_kJ_per_mol": -20.6, "centre": "Si2", "centre's_charge": 0.43, "centre's_neighbours": [{"atoms": "Si2–H3", "group": "H, which leaves", "length_ang": 1.486, "bond_order": 0.96, "charge": -0.13}, {"atoms": "Si2–Ge1", "group": "GeH₃", "length_ang": 2.389, "bond_order": 1.01, "charge": 0.22, "angle_from_the_leaving_atom": 110}, {"atoms": "Si2–H12", "group": "H", "length_ang": 1.482, "bond_order": 0.96, "charge": -0.13, "angle_from_the_leaving_atom": 109}, {"atoms": "Si2–H13", "group": "H", "length_ang": 1.487, "bond_order": 0.96, "charge": -0.13, "angle_from_the_leaving_atom": 108}], "imaginary_modes_counted_as_real_per_cm": ["22i"]}, {"point": "saddle 1", "what": "Between the two ends of its descents, Si2–F4 forms.", "unstable_mode_per_cm": "113i", "that_mode_mostly_changes": ["Si2–F4"], "free_energy_at_25_C_kJ_per_mol": {"ωB97M-V": 72.0, "PBE0-D3(BJ)": 70.2, "r²SCAN-D4": 65.7, "LC-ωPBE-D3(BJ)": 78.8, "CCSD(T)": 78.5, "ωB97M-V in C-PCM": 61.0}, "energy_without_thermal_terms_by_ωB97M-V_kJ_per_mol": 7.6, "centre": "Si2", "centre's_charge": 0.59, "centre's_neighbours": [{"atoms": "Si2–H3", "group": "H, which leaves", "length_ang": 1.482, "bond_order": 0.93, "charge": -0.16}, {"atoms": "Si2–Ge1", "group": "GeH₃", "length_ang": 2.452, "bond_order": 0.88, "charge": 0.1, "angle_from_the_leaving_atom": 98}, {"atoms": "Si2–F4", "group": "F", "length_ang": 2.147, "bond_order": 0.18, "charge": -0.67, "hydrogen_bonds_accepted": 2, "angle_from_the_leaving_atom": 82}, {"atoms": "Si2–H12", "group": "H", "length_ang": 1.482, "bond_order": 0.93, "charge": -0.16, "angle_from_the_leaving_atom": 118}, {"atoms": "Si2–H13", "group": "H", "length_ang": 1.482, "bond_order": 0.93, "charge": -0.16, "angle_from_the_leaving_atom": 118}]}, {"point": "intermediate 1", "what": "an adduct", "molecules": "GeSiH₆F⁻ + HF + 3 H₂O", "free_energy_at_25_C_kJ_per_mol": {"ωB97M-V": 64.5, "PBE0-D3(BJ)": 63.0, "r²SCAN-D4": 59.1, "LC-ωPBE-D3(BJ)": 74.0, "CCSD(T)": 69.3, "ωB97M-V in C-PCM": 53.1}, "energy_without_thermal_terms_by_ωB97M-V_kJ_per_mol": 2.0, "centre": "Si2", "centre's_charge": 0.67, "centre's_neighbours": [{"atoms": "Si2–H3", "group": "H, which leaves", "length_ang": 1.486, "bond_order": 0.92, "charge": -0.18}, {"atoms": "Si2–Ge1", "group": "GeH₃", "length_ang": 2.499, "bond_order": 0.82, "charge": 0.04, "angle_from_the_leaving_atom": 94}, {"atoms": "Si2–F4", "group": "F", "length_ang": 1.934, "bond_order": 0.27, "charge": -0.64, "hydrogen_bonds_accepted": 2, "angle_from_the_leaving_atom": 86}, {"atoms": "Si2–H12", "group": "H", "length_ang": 1.486, "bond_order": 0.91, "charge": -0.18, "angle_from_the_leaving_atom": 119}, {"atoms": "Si2–H13", "group": "H", "length_ang": 1.486, "bond_order": 0.92, "charge": -0.18, "angle_from_the_leaving_atom": 120}]}, {"point": "saddle 2", "what": "Between the two ends of its descents, Si2–H3 breaks and H14 moves from F5 to H3.", "unstable_mode_per_cm": "461i", "that_mode_mostly_changes": ["F5–H14", "H3–H14", "Si2–H3"], "free_energy_at_25_C_kJ_per_mol": {"ωB97M-V": 82.9, "PBE0-D3(BJ)": 79.1, "r²SCAN-D4": 68.9, "LC-ωPBE-D3(BJ)": 88.2, "CCSD(T)": 93.6, "ωB97M-V in C-PCM": 80.6}, "energy_without_thermal_terms_by_ωB97M-V_kJ_per_mol": 23.8, "centre": "Si2", "centre's_charge": 0.77, "centre's_neighbours": [{"atoms": "Si2–H3", "group": "H₂, which leaves", "length_ang": 1.819, "bond_order": 0.38, "charge": -0.27}, {"atoms": "Si2–Ge1", "group": "GeH₃", "length_ang": 2.387, "bond_order": 0.96, "charge": 0.18, "angle_from_the_leaving_atom": 84}, {"atoms": "Si2–F4", "group": "F", "length_ang": 1.739, "bond_order": 0.42, "charge": -0.65, "hydrogen_bonds_accepted": 1, "angle_from_the_leaving_atom": 177}, {"atoms": "Si2–H12", "group": "H", "length_ang": 1.48, "bond_order": 0.92, "charge": -0.17, "angle_from_the_leaving_atom": 87}, {"atoms": "Si2–H13", "group": "H", "length_ang": 1.483, "bond_order": 0.91, "charge": -0.16, "angle_from_the_leaving_atom": 82}], "other_changing_bonds": [{"atoms": "H3–H14", "length_ang": 1.014, "bond_order": 0.4}, {"atoms": "F5–H14", "length_ang": 1.146, "bond_order": 0.4}]}, {"point": "the products' complex", "molecules": "GeSiH₅F₂⁻ + H₂ + 3 H₂O", "free_energy_at_25_C_kJ_per_mol": {"ωB97M-V": -43.9, "PBE0-D3(BJ)": -26.9, "r²SCAN-D4": -41.2, "LC-ωPBE-D3(BJ)": -31.7, "CCSD(T)": -37.3, "ωB97M-V in C-PCM": -45.8}, "energy_without_thermal_terms_by_ωB97M-V_kJ_per_mol": -95.3, "centre": "Si2", "centre's_charge": 0.99, "centre's_neighbours": [{"atoms": "Si2–H3", "group": "H₂, which leaves", "length_ang": 3.602, "bond_order": 0, "charge": 0.0}, {"atoms": "Si2–Ge1", "group": "GeH₃", "length_ang": 2.401, "bond_order": 0.94, "charge": 0.14}, {"atoms": "Si2–F4", "group": "F", "length_ang": 1.745, "bond_order": 0.45, "charge": -0.68, "hydrogen_bonds_accepted": 0}, {"atoms": "Si2–F5", "group": "F", "length_ang": 1.882, "bond_order": 0.34, "charge": -0.63, "hydrogen_bonds_accepted": 2}, {"atoms": "Si2–H12", "group": "H", "length_ang": 1.485, "bond_order": 0.9, "charge": -0.2}, {"atoms": "Si2–H13", "group": "H", "length_ang": 1.485, "bond_order": 0.9, "charge": -0.19}]}], "barrier": {"at_25_C_kJ_per_mol": {"ωB97M-V": 82.9, "PBE0-D3(BJ)": 79.1, "r²SCAN-D4": 68.9, "LC-ωPBE-D3(BJ)": 88.2, "CCSD(T)": 93.6, "ωB97M-V in C-PCM": 80.6}, "range_over_the_methods_kJ_per_mol": 24.7, "that_range_as_percent_of_ωB97M-V's_barrier": 30, "by_ωB97M-V_it_runs": "from the separate reactants to saddle 2", "its_parts_by_ωB97M-V_kJ_per_mol": {"energy_in_a_vacuum": -11.1, "the_continuum": 34.9, "zero_point_energy": 3.3, "thermal_enthalpy": -3.9, "minus_T_times_entropy": 59.8}, "the_same_rise_by_the_structures'_B3LYP-D4_kJ_per_mol": 97.3}, "rates": [{"celsius": 25, "barrier_by_ωB97M-V_kJ_per_mol": 82.9, "log10_of_the_rate_per_second_with_1_mol_per_L_of_etchant": {"ωB97M-V": -1.7, "PBE0-D3(BJ)": -1.1, "r²SCAN-D4": 0.7, "LC-ωPBE-D3(BJ)": -2.7, "CCSD(T)": -3.6, "ωB97M-V in C-PCM": -1.3}, "log10_of_the_dilute_rate_constant_from_the_separate_reactants_by_ωB97M-V_L_per_mol_s": -1.7}, {"celsius": 80, "barrier_by_ωB97M-V_kJ_per_mol": 93.5, "log10_of_the_rate_per_second_with_1_mol_per_L_of_etchant": {"ωB97M-V": -1.0, "PBE0-D3(BJ)": -0.4, "r²SCAN-D4": 1.1, "LC-ωPBE-D3(BJ)": -1.7, "CCSD(T)": -2.5, "ωB97M-V in C-PCM": -0.6}}], "net_reaction": {"about": "That bond's reaction with the neutral reagent, between separate molecules in the continuum with no explicit water, each at 1 mol/L but for water, which is pure. Against eight measured equilibria, ωB97M-V's net reactions are 28 kJ/mol (109%) too favourable for the four in which HF replaces a borate's OH, and 6 (47%) off on average for the rest. Against the NBS tables (Wagman et al., J. Phys. Chem. Ref. Data 11, Suppl. 2, 1982), ωB97M-V in SMD hydrates a lone HF 14 kJ/mol (43%) too weakly, and a water 4 kJ/mol (16%) too strongly, which by itself makes the side with HF too high.", "smiles": "F + [SiH3][GeH3] >> F[SiH2][GeH3] + [H][H]", "free_energy_at_25_C_kJ_per_mol": {"ωB97M-V": -81.6, "PBE0-D3(BJ)": -72.0, "r²SCAN-D4": -86.2, "LC-ωPBE-D3(BJ)": -76.4, "CCSD(T)": -80.3, "ωB97M-V in C-PCM": -85.2}, "energy_without_thermal_terms_by_ωB97M-V_kJ_per_mol": -78.8}, "starts_in_the_search": 10419, "series": ["Si–H, with H or GeH₃ on the centre, in which what changes is the number of GeH₃ groups on the centre", "Si(GeH₃)–H, with H or OH on the centre, in which what changes is the number of OH groups on the centre", "Si(GeH₃)–H, with H or F on the centre, in which what changes is the number of F groups on the centre", "SiH₂(GeH₃)–H with each etchant"], "structures_ang": {"the separate cluster": ["Si -0.064 -1.006 -0.659", "Ge 0.063 0.990 0.649", "H -1.444 -1.201 -1.174", "H 0.865 -0.924 -1.816", "H 0.305 -2.189 0.162", "H -0.323 2.220 -0.197", "H 1.495 1.201 1.182", "H -0.896 0.911 1.854"], "the reactants' complex": ["Ge -0.914 2.586 -0.519", "Si -1.065 0.552 -1.764", "H -0.036 0.526 -2.835", "F -1.012 -2.434 1.693", "F 0.131 -3.462 0.003", "O 2.047 0.376 0.718", "O 2.142 -1.873 -0.954", "O -0.182 0.004 2.274", "H -1.508 3.760 -1.326", "H 0.551 2.935 -0.185", "H -1.694 2.474 0.808", "H -0.873 -0.624 -0.883", "H -2.406 0.455 -2.399", "H -0.432 -2.961 0.827", "H 1.908 1.197 0.223", "H 1.231 0.277 1.271", "H 1.416 -2.443 -0.621", "H 2.106 -1.072 -0.384", "H -0.529 -0.896 2.048", "H -0.880 0.620 2.006"], "saddle 1": ["Ge 4.028 -1.018 0.701", "Si 1.637 -0.542 0.970", "H 1.223 -1.842 1.548", "F -0.455 -0.124 1.210", "F -4.816 1.459 -1.887", "O -1.074 2.176 0.143", "O -2.476 0.850 -1.776", "O -1.904 -1.476 -0.486", "H 4.781 -1.350 2.026", "H 4.861 0.149 0.086", "H 4.354 -2.231 -0.223", "H 1.314 -0.280 -0.452", "H 1.753 0.623 1.878", "H -3.834 1.200 -1.825", "H -0.250 2.576 -0.175", "H -0.795 1.330 0.592", "H -2.353 -0.054 -1.383", "H -1.981 1.439 -1.147", "H -2.653 -1.867 -0.011", "H -1.360 -1.018 0.213"], "intermediate 1": ["Ge 4.106 -1.090 0.933", "Si 1.669 -0.537 0.903", "H 1.255 -1.876 1.396", "F -0.217 -0.108 0.883", "F -5.117 1.444 -1.326", "O -1.064 2.236 -0.072", "O -2.787 0.915 -1.722", "O -1.912 -1.449 -0.677", "H 4.709 -1.482 2.325", "H 5.075 0.049 0.465", "H 4.553 -2.291 0.031", "H 1.651 -0.259 -0.557", "H 1.812 0.591 1.859", "H -4.137 1.219 -1.477", "H -0.320 2.665 -0.522", "H -0.687 1.408 0.314", "H -2.562 0.002 -1.404", "H -2.188 1.497 -1.186", "H -2.559 -1.907 -0.119", "H -1.280 -1.025 -0.047"], "saddle 2": ["Ge -0.908 0.363 -1.843", "Si -1.551 -1.038 -0.020", "H -2.392 0.463 0.573", "F -0.825 -2.508 -0.599", "F -1.338 1.929 1.756", "O 1.232 1.243 2.105", "O 2.465 0.283 -0.145", "O 1.991 -2.428 -0.571", "H -0.128 1.602 -1.347", "H -0.021 -0.350 -2.892", "H -2.160 0.891 -2.581", "H -0.785 -1.002 1.246", "H -2.931 -1.579 0.025", "H -1.885 1.137 1.134", "H 1.681 2.034 2.439", "H 0.291 1.517 1.978", "H 2.104 0.785 -0.891", "H 1.997 0.644 0.649", "H 2.142 -1.467 -0.414", "H 1.021 -2.518 -0.602"], "the products' complex": ["Ge 1.071 1.518 -0.456", "Si 1.378 0.346 1.617", "H -1.833 1.978 1.575", "F 2.185 1.692 2.382", "F 0.522 -1.133 0.831", "O -1.760 -1.693 -2.231", "O -2.150 -0.950 0.473", "O 1.013 -1.988 -1.690", "H 1.235 3.054 -0.329", "H -0.314 1.269 -1.097", "H 2.108 1.064 -1.517", "H 0.295 0.332 2.633", "H 2.557 -0.540 1.792", "H 1.514 -1.267 -2.103", "H -2.011 -1.402 -1.328", "H 0.897 -1.698 -0.757", "H -2.359 -0.011 0.594", "H -2.372 2.255 1.113", "H -1.185 -1.011 0.658", "H -0.788 -1.813 -2.160"]}, "run_times": ["search by a learned potential (OrbMol-v2) plus a model of solvation, 2 runs (12 to 20 atoms): 333 to 911 s each on 16 vCPUs (AMD EPYC, Intel Xeon).", "convergence of saddles, with the descents to their ends, by B3LYP-D4 in C-PCM water, in PySCF, 3 runs (20 atoms): 247 to 570 s each on 8 vCPUs (AMD EPYC).", "relaxation of the lowest candidates by B3LYP-D4 in C-PCM water, in PySCF, 3 runs (20 atoms): 288 to 487 s each on 8 vCPUs (AMD EPYC, Intel Xeon).", "vibrations by B3LYP-D4 in C-PCM water, in PySCF, 5 runs (20 atoms): 255 to 398 s each on 16 vCPUs (AMD EPYC, Intel Xeon).", "search by a learned potential (OrbMol-v2) plus a model of solvation, 4 runs (2 to 8 atoms): 11 to 27 s each on 4 vCPUs (AMD EPYC).", "relaxation of the lowest candidates by B3LYP-D4 in C-PCM water, in PySCF, 5 runs (2 to 12 atoms): 12 to 105 s each on 4 vCPUs (AMD EPYC).", "vibrations by B3LYP-D4 in C-PCM water, in PySCF, 5 runs (2 to 12 atoms): 4 to 189 s each on 4 vCPUs (AMD EPYC).", "def2-TZVPD single points in PySCF, in four functionals in SMD water, and in ωB97M-V also in C-PCM and a vacuum, 10 runs (2 to 20 atoms): 5 to 378 s each on 4 vCPUs (AMD EPYC, Intel Xeon)."]}